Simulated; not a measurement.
{"formula": "CsInO", "space_group": "Cmce", "property": "orbital make-up of the electronic states", "method": {"name": "r²SCAN+rVV10, with Löwdin's projections of the states", "program": "our DFT code", "known_error": "In our tests on 61 crystals, our DFT code and VASP agreed within 0.05 eV on a centre and 1 point on a share nine times in ten, but another choice of orbitals often changes a share by 10 to 60% of itself, and typically moves a centre by 0.1 eV, or by 0.3 for an early metal's d and 0.7 for a metal's p."}, "notes": ["Our DFT code projects the states on free atoms' orbitals, made orthogonal by Löwdin's method, and our own script averages over energy, so counts and shares are approximate.", "A shell's centre is the mean energy of the middle 80% of its filled states, over all its element's atoms, and its marks are the means around their 10% and 90% points. Its count includes its share of the bonds, so a formally empty shell has one too.", "What a shell has below the lowest energy that is counted, as in the 2s bands of N, O and F, is left out, so its count can be short.", "Energies are from the Fermi level, and states are counted down to −12 eV, or −17 for Cs 5p and In 5s. A shell may have gaps between its marks, so its centre is a mean and needn't be a level. Weight in a distant band can pull a mark far out, and the centre too.", "Densities of states are of both spins, and are converged to about 5%, except beside narrow peaks and in dips. Those at the Fermi level are averaged over about 0.1 eV, so beside a steep edge they take in its tail.", "The empty d shell of Cs isn't projected on, though those of Ca, Sr and Ba are. So the other atoms' figures take in part of that weight, and can read up to about a fifth higher than they would beside one of those three.", "The rest of the states lies in shells that aren't named, such as most elements' outer s, or in no orbital, as between the atoms. Most metals' empty p shells aren't projected on, so their neighbours' counts and shares take in part of that weight.", "These states are calculated without spin–orbit coupling, which would split Cs 5p and In 5p."], "caution": "The crystal's structure or ground state is in some doubt; see the notes after the results.", "values": {"filled_shells": {"Cs 5p": {"electrons_per_atom": 5.9, "centre_eV": -10.01, "lower_mark_eV": -10.6, "upper_mark_eV": -9.2}, "In 5s": {"electrons_per_atom": 1.1, "centre_eV": -5.31, "lower_mark_eV": -7.0, "upper_mark_eV": -1.8}, "In 5p": {"electrons_per_atom": 1.4, "centre_eV": -3.33, "lower_mark_eV": -7.6, "upper_mark_eV": -1.0}, "O 2p": {"electrons_per_atom": 5.1, "centre_eV": -3.66, "lower_mark_eV": -5.9, "upper_mark_eV": -2.6}}, "states_at_the_fermi_level_per_eV_per_atom": 0.019, "mean_states_per_eV_per_atom_in_ranges_from_the_fermi_level": {"−1.5 to 0 eV": 0.094, "−0.3 to 0 eV": 0.024, "0 to 0.3 eV": 0.041, "0 to 1.5 eV": 0.27}, "shares_at_the_fermi_level_percent": {"In 5p": 51, "In 5s": 22, "O 2p": 20, "the rest": 7}, "states_at_the_fermi_level_per_eV_per_atom_of_its_element": {"In 5s": 0.013, "In 5p": 0.03, "O 2p": 0.012}}, "structure": {"cell": {"a": 5.629, "b": 13.262, "c": 8.433}, "sites": [["Cs", "8f", 0, 0.1764, 0.0911], ["In", "8f", 0, 0.0448, 0.6714], ["O", "8f", 0, 0.1029, 0.4354]], "relaxed_in": "r²SCAN+rVV10", "starting_structure": "a calculated one from the Open Quantum Materials Database"}, "ground_state": {"method": "r²SCAN+rVV10", "program": "our DFT code", "energy_above_hull_meV_per_atom": 0, "magnetic_order": "none"}, "notes_on_the_results": {"notes": ["Within 1.5 eV of the Fermi level the density of states, per eV and atom and averaged over about 0.1 eV, is highest (0.71) at +1.40 eV. Within 1.5 eV of the Fermi level it is lowest (0.014) at −0.05 eV.", "The remaining notes are on the crystal's structure and ground state.", "Learned potentials relaxed some other structures of this formula and put them higher, and DFT didn't calculate them, so one may still be lower.", "The ground state's bands, in r²SCAN+rVV10, touch or overlap only slightly, and that functional can close a real gap."]}, "run_times": {"this_property": ["Our DFT code, r²SCAN+rVV10 single point with density of states (12 atoms, 245 k-points, 1,352-point k-mesh for the density of states): 31 s on 16 vCPUs (AMD EPYC)."]}}